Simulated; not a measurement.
{"formula": "CeIr2", "space_group": "Fd-3m", "property": "relaxed structure and ground state", "method": {"name": "BLYP", "program": "dft", "in_general": "The crystal is relaxed with density functional theory in a plane-wave PAW code, using BLYP, a GGA functional, with spin. DFT starts from a learned potential's guess (PET-MAD or PET-OMat) where that lies near the starting structure, and from the starting structure too where the guess goes far. A few collinear magnetic orders are tried wherever a moment survives, and the relaxation keeps the starting symmetry unless such an order lowers it. All this is at 0 K, for perfectly ordered crystals, without zero-point energy, spin–orbit coupling, a Hubbard U or long-range dispersion forces."}, "notes": ["Ce's 4f electrons are in the valence. Functionals often place such levels poorly, and we haven't tested BLYP on them."], "caution": "Some of these results are doubtful; see the notes after them.", "structure": {"origin_choice": 2, "cell": {"a": 7.766}, "sites": [["Ce", "8a", 0.125, 0.125, 0.125], ["Ir", "16d", 0.5, 0.5, 0.5]], "relaxed_in": "BLYP", "starting_structure": "a calculated one from the Materials Project", "before_relaxation": {"space_group": "Fd-3m", "origin_choice": 2, "cell": {"a": 7.595}, "sites": [["Ce", "8a", 0.125, 0.125, 0.125], ["Ir", "16d", 0.5, 0.5, 0.5]]}}, "values": {"volume_Å3_per_atom": 19.52, "density_g_per_cm3": 14.88, "formation_energy_eV_per_atom": -0.871, "band_gap_eV": 0.0, "magnetic_order": "ferromagnetic", "net_spin_moment_μB_per_formula_unit": 0.44, "largest_atomic_spin_moment_μB": 0.41}, "notes_on_the_results": {"notes": ["Relaxed CeIr₂: space group Fd-3m, 6 atoms in the primitive cell, 19.52 Å³ per atom, 14.88 g/cm³", "Neighbours: Ce has 12 Ir at 3.22 Å and 4 Ce at 3.36 Å. Ir has 6 Ir at 2.75 Å and 6 Ce at 3.22 Å [icosahedron].", "Formation energy: −0.871 eV per atom, from fcc Ce (space group Fm-3m) and fcc Ir (space group Fm-3m).", "Magnetism: undecided, since the lowest states are too close to rank with confidence. One has no moments, and the results here are for another, which is ferromagnetic, with a net moment of 0.44 μB per formula unit (μ₀M = 0.087 T). The moments within atomic spheres, whose radii are about 0.4 of each atom's shortest bond and so grow with it, are Ce 0.41 μB. DFT often gives a metal weak moments that the real one lacks, so these may not be real.", "This is the lowest state found from six collinear starts. On the structure relaxed from parallel spins, rougher runs with fewer k-points give the states these energies in meV per Ce: parallel, 0; no moments, +3.0. With the full k-points, and relaxed only where that promised a gain, the best other state lies 2.5 meV per Ce higher.", "Band gap (BLYP): none, so it is a metal. The density of states at the Fermi level, averaged over about 0.1 eV, is 1.89 per eV per atom. Its spin polarisation is 22%, in favour of the majority spin."]}, "run_times": {"this_calculation": ["BLYP single point, 22 runs: from 2 s (6 atoms, 7×7×7 k-mesh, light settings) to 9.6 min (12 atoms, 256 k-points, spin-polarised, light settings) on 4 vCPUs, summing to 38 min.", "BLYP single point, 3 runs (6 atoms, spin-polarised): from 23 s to 45 s (both of those: 9×9×9 k-mesh) on 16 vCPUs, summing to 1.9 min.", "BLYP relaxation (6 atoms, 7×7×7 k-mesh, 6 steps): 7 s on 4 vCPUs (AMD EPYC).", "BLYP single point with band energies (6 atoms, 9×9×9 k-mesh, bands at 72 k-points, spin-polarised): 2.8 min on 4 vCPUs (Intel Xeon).", "BLYP single point with band energies (6 atoms, 9×9×9 k-mesh, bands at 72 k-points, spin-polarised): 28 s on 16 vCPUs (AMD EPYC).", "Together these used 3.4 vCPU-hours."]}}